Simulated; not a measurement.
{"formula": "Mg5SeS4", "space_group": "I4/mmm", "property": "point defect", "of": {"defect": "Se vacancy"}, "method": {"name": "r²SCAN supercell at one k-point, searched from several starting structures in PBEsol, corrected for its size, and set against HSE06's band edges", "program": "VASP 6.6.1, with our DFT code for the band edges and the permittivity, and pydefect 0.10.1 for the correction", "known_error": "Seven anion vacancies' levels were 0.6 eV from measured ones on average; formation energies were 0.5 eV off for Schottky and Frenkel pairs, nearly all in halides, and a like calculation of neutral oxygen vacancies was 0.8 eV off."}, "notes": ["Charges from +2 to 0 were calculated, in a supercell of 90 atoms whose images lie 11.2 Å apart. There, at one mean-value k-point, away from Γ, VASP relaxed seven defect structures with PBEsol, and then, with r²SCAN, the best at each charge that the defect held. A relaxation stops, often at its first step in the second functional, once it is predicted to gain under 4 meV more in the first or 8 meV in the second, and that gain is counted. One that runs out of steps may have up to 50 meV left. The size correction (after Kumagai and Oba) uses a static permittivity of 15.5 to 15.9 by axis.", "Aligned by the mean electrostatic potential, HSE06's valence-band top lies 0.40 eV below r²SCAN's, and its conduction-band bottom 0.07 eV below r²SCAN's, whose gap is 3.19 eV with the supercell's settings. Unless it is said below, a deep level stays put while those edges move, so its depth changes by that edge's shift.", "The remaining notes are on the crystal's structure and ground state.", "The gap in r²SCAN is typically 20 to 30% too narrow, by our tests."], "caution": "Some of these results are doubtful; see the notes after them.", "structure": {"cell": {"a": 3.722, "c": 26.274}, "sites": [["Mg", "2a", 0, 0, 0], ["Mg", "4e", 0, 0, 0.2003], ["Mg", "4e", 0, 0, 0.3964], ["Se", "2b", 0, 0, 0.5], ["S", "4e", 0, 0, 0.1018], ["S", "4e", 0, 0, 0.2989]], "relaxed_in": "r²SCAN", "starting_structure": "a calculated one from the Alexandria database"}, "values": {"host_band_gap_eV": 3.51, "stable_charges": [2, 1, 0], "further_charges_may_be_stable": true, "transition_levels": [{"charges": "+2/+1", "above_valence_band_eV": 1.93, "below_conduction_band_eV": 1.59}, {"charges": "+1/0", "above_valence_band_eV": 2.34, "below_conduction_band_eV": 1.17}], "formation_energy_with_fermi_level_at_valence_band_top_eV": {"+2": -3.08, "+1": -1.15, "0": 1.19}, "formation_energy_with_fermi_level_in_mid_gap_eV": 0.44, "growth_for_these_energies": {"favours_the_defect": "most", "chemical_potentials_from_elements_at_0_K_eV": {"Se": -2.95}, "in_equilibrium_with": ["the phases into which the crystal would decompose, in its place", "elemental Mg", "solid MgSe from the Materials Project"]}, "opposite_growth": {"chemical_potentials_from_elements_at_0_K_eV": {"Se": -0.03}, "in_equilibrium_with": ["the phases into which the crystal would decompose, in its place", "solid MgSe from the Materials Project", "solid MgSe₂ from the Materials Project"], "adds_to_formation_energy_eV": 2.91}, "unpaired_electrons": {"+2": 0, "+1": 1, "0": 0}, "capture_of_a_carrier": {"charge_before": 1, "captures": "hole", "zero_phonon_line_eV": 1.93, "relaxation_energy_eV": 0.83, "mean_phonon_energy_meV": 35, "huang_rhys_factor": 23.5, "classical_barrier_to_nonradiative_capture_eV": 0.37, "emission_peak_if_radiative_eV": 1.1, "emission_width_at_300_K_eV": 0.52}}, "ground_state": {"method": "r²SCAN", "program": "our DFT code", "energy_above_hull_meV_per_atom": 13, "magnetic_order": "none"}, "notes_on_the_results": {"notes": ["At a charge of +2, its 6 nearest Mg (at first 2.63 to 2.72 Å away) move about 0.2 Å outwards. At a charge of +1, with one unpaired electron, its 6 nearest Mg (at first 2.63 to 2.72 Å away) move about 0.05 Å outwards. At a charge of 0, its 6 nearest Mg (at first 2.63 to 2.72 Å away) move about 0.15 Å inwards.", "These energies put the crystal 13 meV per atom above its competing phases of other formulas, which is within the functional's error, so it is taken as level with them, which narrows the chemical potentials' range or fixes them.", "At a charge of +1 the defect can capture a hole from the valence-band top, which frees 1.93 eV. The atoms then move, by 2.6 amu^½ Å in mass-weighted distance, and give 0.83 eV to phonons, so the emission peaks at 1.10 eV. Of that relaxation, 0.23 eV is the correction for the cell's size, mostly for the ions' polarisation beyond it. The motion and its forces are only those within the cell. By the forces that set off that motion, the phonons' mean energy is 35 meV, and so the Huang–Rhys factor is 24. That makes the band 0.40 eV wide at half its height in the cold, and 0.52 eV at 300 K. The two states' parabolas cross 0.37 eV up, which is the classical barrier to capture without light. Any error in HSE06's gap passes into these energies. Stiff modes rule the phonons' mean energy, so the Huang–Rhys factor is a lower bound. In our tests in GaN, this method's emission peaks were 0.15 to 0.9 eV too low.", "No run was made at a negative charge, since the search stops where PBEsol shows no level of the defect's own for more electrons, so such a state isn't ruled out.", "With the Fermi level at the valence-band top, S on Se's site and a distant vacancy of S together cost 0.6 eV less, so there this vacancy may turn into such a pair.", "With the Fermi level less than 1.54 eV above the valence-band top its energy is below zero, so it would form until it had pushed the Fermi level back.", "HSE06 often makes so wide a gap too narrow, by a few tenths of an eV or, in the widest, by over 2 eV, so levels may lie further from one edge or both than is given, and one just inside the true gap may be missed. The edges' error also passes into the formation energies of charged states, and of those with a shallow or localised carrier."]}, "run_times": {"this_property": ["Our DFT code, r²SCAN single point (10 atoms, 49 k-points): 6 s on 4 vCPUs (AMD EPYC).", "Our DFT code, HSE06 single point with band energies (10 atoms, 25 k-points, bands at 4 k-points): 22 s on 16 vCPUs (AMD EPYC).", "Our DFT code, r²SCAN single point with band energies (10 atoms, 144 k-points, bands at 4 k-points): 6 s on 4 vCPUs (AMD EPYC).", "Our DFT code, r²SCAN DFPT Γ-point phonons, permittivity and Born charges with their ground state (10 atoms, 49 k-points, further k-points of its own for the field's response): 23 s on 16 vCPUs (Intel Xeon).", "pydefect, finite-size charge corrections, 8 runs: 2 to 3 s each on 4 vCPUs, summing to 17 s.", "Its runs, timed or not, include those on the perfect crystal, and any on an element, but not those behind its hull of competing phases."]}}